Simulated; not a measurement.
{"formula": "Ca5Cu2Sn5", "space_group": "Immm", "property": "orbital make-up of the electronic states", "method": {"name": "r²SCAN, with Löwdin's projections of the states", "program": "our DFT code", "known_error": "In our tests on 61 crystals, our DFT code and VASP agreed within 0.05 eV on a centre and 1 point on a share nine times in ten, but another choice of orbitals often changes a share by 10 to 60% of itself, and typically moves a centre by 0.1 eV, or by 0.3 for an early metal's d and 0.7 for a metal's p."}, "notes": ["Our DFT code projects the states on free atoms' orbitals, made orthogonal by Löwdin's method, and our own script averages over energy, so counts and shares are approximate.", "A shell's centre is the mean energy of the middle 80% of its filled states, over all its element's atoms, and its marks are the means around their 10% and 90% points. Its count includes its share of the bonds, so a formally empty shell has one too.", "Energies are from the Fermi level, and states are counted down to −12 eV, or −17 for Sn 5s and Sn 5p. A shell may have gaps between its marks, so its centre is a mean and needn't be a level. Weight in a distant band can pull a mark far out, and the centre too.", "Densities of states are of both spins, and are converged to about 5%, except beside narrow peaks and in dips. Those at the Fermi level are averaged over about 0.1 eV, so beside a steep edge they take in its tail.", "The rest of the states lies in shells that aren't named, such as most elements' outer s, or in no orbital, as between the atoms. Most metals' empty p shells aren't projected on, so their neighbours' counts and shares take in part of that weight.", "The empty d shell of Ca is projected on for the shares, and not for the counts.", "The d shell of Ca is wide enough to take in part of the neighbours' states, so its weight at the Fermi level can be too high.", "These states are calculated without spin–orbit coupling, which would split Sn 5p."], "values": {"filled_shells": {"Cu 3d": {"electrons_per_atom": 9.8, "centre_eV": -2.89, "lower_mark_eV": -3.3, "upper_mark_eV": -2.2}, "Sn 5s": {"electrons_per_atom": 1.6, "centre_eV": -7.15, "lower_mark_eV": -8.8, "upper_mark_eV": -3.3}, "Sn 5p": {"electrons_per_atom": 3.6, "centre_eV": -1.94, "lower_mark_eV": -4.5, "upper_mark_eV": -0.4}}, "states_at_the_fermi_level_per_eV_per_atom": 0.41, "mean_states_per_eV_per_atom_in_ranges_from_the_fermi_level": {"−1.5 to 0 eV": 0.61, "−0.3 to 0 eV": 0.44, "0 to 0.3 eV": 0.34, "0 to 1.5 eV": 0.26}, "shares_at_the_fermi_level_percent": {"Sn 5p": 55, "Ca 3d": 31, "Cu 3d": 5, "Sn 5s": 4, "the rest": 6}, "states_at_the_fermi_level_per_eV_per_atom_of_its_element": {"Ca 3d": 0.3, "Cu 3d": 0.13, "Sn 5s": 0.036, "Sn 5p": 0.53}}, "structure": {"cell": {"a": 4.742, "b": 9.986, "c": 12.946}, "sites": [["Ca", "2a", 0, 0, 0], ["Ca", "8l", 0, 0.3117, 0.1463], ["Cu", "4j", 0.5, 0, 0.1576], ["Sn", "2c", 0.5, 0.5, 0], ["Sn", "4h", 0, 0.3088, 0.5], ["Sn", "4i", 0, 0, 0.2542]], "relaxed_in": "r²SCAN", "starting_structure": "a calculated one from the Alexandria database"}, "ground_state": {"method": "r²SCAN", "program": "our DFT code", "energy_above_hull_meV_per_atom": 72, "magnetic_order": "none"}, "notes_on_the_results": {"notes": ["Within 1.5 eV of the Fermi level the density of states, per eV and atom and averaged over about 0.1 eV, is highest (0.92) at −0.80 eV. It stays above half of that from −1.48 to −0.23 eV. Within 1.5 eV of the Fermi level it is lowest (0.18) at +1.25 eV.", "The remaining notes are on the crystal's structure and ground state.", "The crystal's relaxation began in space group C2/m with 12 atoms in the primitive cell, and ended within 0.03 Å of the higher symmetry of space group Immm."]}, "run_times": {"this_property": ["Our DFT code, r²SCAN single point with density of states, 2 runs (12 atoms, 8×8×8 k-mesh, 15×15×15 k-mesh for the density of states): 2.2 to 3.0 min each on 16 vCPUs.", "Of these, the runs added for the analysis of the shells (methods run: r²SCAN) used 48 vCPU-minutes.", "Of these, the runs added for the analysis of the Fermi level (methods run: r²SCAN) used 35 vCPU-minutes.", "A calculation may also rest on runs that weren't added for it."]}}